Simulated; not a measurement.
{"formula": "V3SeI3Br4", "space_group": "P1", "property": "relaxed structure and formation energy", "method": {"name": "r²SCAN+U+rVV10 (U = 1 eV on V)", "program": "dft", "known_error": "On oxides and halides with a U in our tests, it missed measured formation enthalpies by 0.03 eV per atom and volumes by 2% on average. Its competing phases and elements may have used any of our builds. Put on one zero, their energies agreed within 0.13 meV per atom in nine of ten, but about one magnetic run in fifty ended in another state."}, "notes": ["A learned potential took the relaxation's first steps, and DFT finished it. No distortion of lower symmetry was looked for, except any that an order of spins or orbitals brings, so the crystal may be unstable against one.", "The values with spin–orbit coupling rest on a further run, with no atom moved and the spins started along c. All the others leave it out.", "The hull is built from a list of measured and predicted phases of these elements, in the same method. Most of those were relaxed by a learned potential and then loosely by DFT, which in a few left the potential's cell as it was.", "The energies of the metals with a U, and of O₂, F₂ and Cl₂, each have a shift that is fitted to measured formation enthalpies.", "A label such as V1 counts that element's sites, in the structure's order.", "Our list of phases has no other structure of this formula, so none was compared.", "In our tests on five chlorides and bromides, the gap in r²SCAN with a U was up to 1.5 eV too narrow.", "With spin–orbit coupling a gap in r²SCAN+U+rVV10 is usually too narrow, so it needn't be nearer the real one than the gap without.", "r²SCAN+U+rVV10 can choose the wrong magnetic order, or give one to a crystal that really has none.", "With a U, an order of the d orbitals can distort a crystal far more than it really does."], "caution": "Some of these results are doubtful; see the notes after them.", "values": {"formation_energy_eV_per_atom": -0.802, "energy_above_hull_meV_per_atom": 70, "band_gap_eV": 0.59, "gap_is_direct": false, "least_direct_gap_eV": 0.72, "density_g_per_cm3": 4.9, "volume_Å3_per_atom": 28.69, "magnetic_order": "ferromagnetic", "kind_of_order_is_decided_in_this_method": true, "net_moment_μB_per_formula_unit": 6.0, "formation_energy_with_spin_orbit_eV_per_atom": -0.795, "band_gap_with_spin_orbit_eV": 0.48, "dimensions_of_bonding": 2, "is_polar": true, "nearest_neighbours_Å": {"V–Se": 2.45, "V–Br": 2.54, "V–I": 2.72}, "neighbours": {"V1, V2 and V3": "1 Se at 2.45 to 2.57 Å, 3 Br at 2.54 to 2.73 Å and 2 I at 2.72 to 2.80 Å", "Se": "3 V (1 at 2.45, 1 at 2.55 and 1 at 2.57 Å)", "I1, I2 and I3": "2 V at 2.72 to 2.80 Å (93 to 94° apart)", "Br1": "3 V (1 at 2.69, 1 at 2.72 and 1 at 2.73 Å)", "Br2, Br3 and Br4": "2 V at 2.54 to 2.59 Å (86 to 92° apart)"}, "shortest_distances_of_other_pairs_Å": {"V–V": 3.47}, "lowest_mixture_of_other_formulas": [{"formula": "VBr2", "space_group": "P-3m1", "share_of_atoms": 0.545, "formation_energy_eV_per_atom": -1.209, "structure_is_from": "the Materials Project"}, {"formula": "VI3", "space_group": "P-1", "share_of_atoms": 0.364, "formation_energy_eV_per_atom": -0.585, "structure_is_by_analogy": true}, {"formula": "Se", "share_of_atoms": 0.091}], "energy_above_that_mixture_meV_per_atom": 70}, "structure": {"cell": {"a": 6.319, "b": 7.522, "c": 7.617, "alpha": 60.67, "beta": 89.56, "gamma": 89.44}, "sites": [["V", "1a", 0, 0, 0], ["V", "1a", 0.0011, 0.4642, 0.995], ["V", "1a", 0.9978, 0.9872, 0.4786], ["Se", "1a", 0.7713, 0.1423, 0.1621], ["I", "1a", 0.7474, 0.1512, 0.6548], ["I", "1a", 0.7507, 0.6497, 0.1526], ["I", "1a", 0.7535, 0.6447, 0.6575], ["Br", "1a", 0.2228, 0.8131, 0.8268], ["Br", "1a", 0.2271, 0.3082, 0.3132], ["Br", "1a", 0.2334, 0.8283, 0.3204], ["Br", "1a", 0.2405, 0.3084, 0.835]], "relaxed_in": "r²SCAN+U+rVV10 (U = 1 eV on V)", "before_relaxation": {"source": "a calculated one, made by putting other elements into a structure from the Materials Project or the Crystallography Open Database and relaxing it with the learned potential PET-OMat", "space_group": "P3m1", "cell": {"a": 7.463, "c": 6.94}, "sites": [["V", "3d", 0.1476, 0.8524, 0], ["Se", "1a", 0, 0, 0.2274], ["I", "3d", 0.5006, 0.4994, 0.2242], ["Br", "1b", "1/3", "2/3", 0.8105], ["Br", "3d", 0.8393, 0.1607, 0.7757]]}}, "notes_on_the_results": {"notes": ["The crystal's relaxation began in space group P3m1 with 11 atoms in the primitive cell, and didn't keep that symmetry.", "Through its 1 Se, 2 I and 3 Br, each V shares edges with 4 V.", "The strongest bonds, judged by their lengths, form layers, and the shortest contact between those is I–Br at 3.87 Å.", "The formation energy is relative to V's fitted energy, trigonal Se, solid I₂ and solid Br₂.", "Occupations of the d shells' natural orbitals, out of 1 for each spin, with U = 1 eV on V: V3, majority 0.99, 0.98, 0.41, 0.32, 0.21 and minority 0.24, 0.23, 0.09, 0.05 × 2; V2, majority 0.99, 0.97, 0.41, 0.30, 0.22 and minority 0.24 × 2, 0.09, 0.05 × 2; V1, majority 0.99, 0.98, 0.45, 0.28, 0.20 and minority 0.25, 0.21, 0.08, 0.06, 0.05.", "The electrons with a U may settle in several states, and this is the lowest that a search found in this cell. The orbitals with a U have less symmetry than the starting structure, and the atoms were free to follow.", "The band gap is indirect, from a point near k = (0.31, −0.05, 0.12) to a point near k = (0.16, 0.48, −0.02). Both edges of the gap belong to the majority spin. The least direct gap within one spin lies at a point near k = (0.34, −0.09, 0.1). Here k is in the reciprocal axes of the conventional cell."]}, "run_times": {"relaxation_and_ground_state": ["The learned potential PET-OMat, first guess at the structure, which DFT may not use (11 atoms): 8 s on 4 vCPUs (Intel Xeon).", "r²SCAN+U+rVV10 single point, 8 runs (11 atoms): from 18 s (80 k-points, light settings) to 43 s (80 k-points, spin-polarised, light settings) on 4 vCPUs (Intel Xeon), summing to 4.0 min.", "r²SCAN+U+rVV10 single point, 33 runs (spin-polarised): from 9 s (22 atoms, 24 k-points, light settings) to 1.9 min (22 atoms, 40 k-points, light settings) on 16 vCPUs, summing to 15 min.", "r²SCAN+U+rVV10 search for the lowest filling of the orbitals, 3 runs (spin-polarised, light settings): from 31 s (11 atoms, 9 k-points) to 12 min (22 atoms, 4 k-points) on 4 vCPUs (Intel Xeon), summing to 21 min.", "r²SCAN+U+rVV10 relaxation, 12 runs (spin-polarised): from 16 s (11 atoms, 150 k-points, 2 steps) to 9.7 min (22 atoms, 64 k-points, 10 steps) on 16 vCPUs, summing to 25 min.", "r²SCAN+U+rVV10 single point, 3 runs (22 atoms, spin-polarised, light settings): from 25 s (8 k-points) to 7.6 min (40 k-points) on 16 vCPUs, summing to 11 min.", "r²SCAN+U+rVV10 single point with band energies, 4 runs (11 atoms, spin-polarised): from 12 s (48 k-points, bands at 21 k-points) to 89 s (140 k-points, bands at 75 k-points) on 16 vCPUs, summing to 3.2 min.", "r²SCAN+U+rVV10+SOC single point with band energies, 2 runs (11 atoms, 48 k-points): 98 s (with a search for the band edges over many further k-points) and 1.7 min (bands at 21 k-points) on 16 vCPUs (Intel Xeon).", "Together these used 17 vCPU-hours."]}}